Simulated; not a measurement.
{"formula": "Rb2NaInH6", "space_group": "Fm-3m", "property": "band gap", "method": {"name": "HSE06, without phonons or spin–orbit coupling, but for the values that name the coupling", "program": "dft", "known_error": "In our tests on 150 semiconductors to which it gave 1 to 4 eV, HSE06 missed the measured gap by 0.3 eV on average, and was up to about 1 eV too narrow in ionic ones."}, "values": {"band_gap_eV": 2.19, "gap_type": "indirect", "valence_top_at": "X", "conduction_bottom_at": "Γ", "least_direct_gap_eV": 2.6, "least_direct_gap_at": "Γ", "band_gap_with_spin_orbit_eV": 2.19}, "structure": {"cell": {"a": 8.577}, "sites": [["Rb", "8c", 0.25, 0.25, 0.25], ["Na", "4a", 0, 0, 0], ["In", "4b", 0.5, 0.5, 0.5], ["H", "24e", 0.2712, 0, 0]], "relaxed_in": "r²SCAN", "starting_structure": "a calculated one from the Alexandria database"}, "ground_state": {"method": "r²SCAN", "program": "dft", "energy_above_hull_meV_per_atom": 4, "band_gap_eV": 1.72, "magnetic_order": "none"}, "notes_on_the_results": {"notes": ["Spin–orbit coupling doesn't change the gap in r²SCAN on this structure, and so is taken not to change HSE06's."]}, "run_times": {"this_property": ["HSE06 single point (10 atoms, 4×4×4 k-mesh): 11 s on 16 vCPUs (Intel Xeon).", "r²SCAN+SOC single point with band energies (10 atoms, 4×4×4 k-mesh, with a search for the band edges over many further k-points): 7 s on 16 vCPUs (Intel Xeon).", "Together these used 4.8 vCPU-minutes.", "Of these, the runs added for a study of the band edges with spin–orbit coupling (methods run: r²SCAN+SOC) used 1.9 vCPU-minutes.", "A calculation may also rest on runs that weren't added for it."]}}